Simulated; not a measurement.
{"formula": "Cs2KTl3Br6", "space_group": "C2/m", "property": "orbital make-up of the electronic states", "method": {"name": "r²SCAN+rVV10, with Löwdin's projections of the states", "program": "our DFT code", "known_error": "In our tests on 61 crystals, our DFT code and VASP agreed within 0.05 eV on a centre and 1 point on a share nine times in ten, but another choice of orbitals often changes a share by 10 to 60% of itself, and typically moves a centre by 0.1 eV, or by 0.3 for an early metal's d and 0.7 for a metal's p."}, "notes": ["Our DFT code projects the states on free atoms' orbitals, made orthogonal by Löwdin's method, and our own script averages over energy, so counts and shares are approximate.", "A shell's centre is the mean energy of the middle 80% of its filled states, over all its element's atoms, and its marks are the means around their 10% and 90% points. Its count includes its share of the bonds, so a formally empty shell has one too.", "Energies are from the valence-band top, and states are counted down to −17 eV. A shell may have gaps between its marks, so its centre is a mean and needn't be a level. Weight in a distant band can pull a mark far out, and the centre too.", "The shares of the highest filled and the lowest empty state are means over any states that are degenerate with them. Those within 0.3 eV can differ, since a flatter band nearby can outweigh that state.", "The rest of the states lies in shells that aren't named, such as most elements' outer s, or in no orbital, as between the atoms. Most metals' empty p shells aren't projected on, so their neighbours' counts and shares take in part of that weight.", "The empty d shell of Cs isn't projected on, so the other atoms' shares take in part of that weight.", "These states are calculated without spin–orbit coupling, which would split Br 4p, Cs 5p and Tl 6p.", "The remaining notes are on the crystal's structure and ground state.", "Without spin–orbit coupling, the gap in r²SCAN+rVV10 of a halide of Tl or Pb is typically about 10% too narrow.", "With spin–orbit coupling a gap in r²SCAN+rVV10 is usually too narrow, so it needn't be nearer the real one than the gap without."], "caution": "The crystal's structure or ground state is in some doubt; see the notes after the results.", "structure": {"cell": {"a": 19.703, "b": 5.06, "c": 9.088, "beta": 89.87}, "sites": [["Cs", "4i", 0.3169, 0, 0.7528], ["K", "2a", 0, 0, 0], ["Tl", "2c", 0, 0, 0.5], ["Tl", "4i", 0.34, 0, 0.2528], ["Br", "4i", 0.1613, 0, -0.0207], ["Br", "4i", 0.1641, 0, 0.5148], ["Br", "4i", 0.497, 0, 0.2466]], "relaxed_in": "r²SCAN+rVV10", "starting_structure": "a calculated one from the Alexandria database"}, "values": {"filled_shells": {"Cs 5p": {"electrons_per_atom": 6.0, "centre_eV": -6.99, "lower_mark_eV": -7.1, "upper_mark_eV": -6.7}, "K 3p": {"electrons_per_atom": 6.0, "centre_eV": -12.35, "lower_mark_eV": -12.5, "upper_mark_eV": -12.3}, "Tl 6s": {"electrons_per_atom": 1.9, "centre_eV": -3.5, "lower_mark_eV": -4.4, "upper_mark_eV": -0.2}, "Tl 6p": {"electrons_per_atom": 0.8, "centre_eV": null, "lower_mark_eV": null, "upper_mark_eV": -1.2}, "Br 4p": {"electrons_per_atom": 5.6, "centre_eV": -1.29, "lower_mark_eV": -2.4, "upper_mark_eV": -0.5}}, "shares_within_0.3_eV_of_the_valence_band_top_percent": {"Br 4p": 73, "Tl 6s": 23, "Tl 6p": 1, "the rest": 2}, "shares_within_0.3_eV_of_the_conduction_band_bottom_percent": {"Tl 6p": 74, "Br 4p": 5, "the rest": 21}, "shares_of_the_highest_filled_state_percent": {"Br 4p": 73, "Tl 6s": 23, "Tl 6p": 1, "the rest": 3}, "shares_of_the_lowest_empty_state_percent": {"Tl 6p": 72, "Br 4p": 1, "Tl 6s": 1, "the rest": 27}}, "ground_state": {"method": "r²SCAN+rVV10", "program": "our DFT code", "energy_above_hull_meV_per_atom": 36, "magnetic_order": "none"}, "notes_on_the_results": {"notes": ["Part of Tl 6p lies far down, among the s bands, which pull its lower mark down to −13.6 eV, and can pull its centre too, which comes out at −3.44 eV, so neither is given as a value.", "The highest energy at which Cs 5p holds most of the states is −6.87 eV, and the next band begins 2.40 eV above that. The highest energy at which K 3p holds most of the states is −12.27 eV, and the next band begins 2.25 eV above that.", "The remaining notes are on the crystal's structure and ground state.", "The crystal's relaxation moved far from the starting structure."]}, "run_times": {"this_property": ["Our DFT code, r²SCAN+rVV10 single point with density of states (12 atoms, 75 k-points, 864-point k-mesh for the density of states): 74 s on 16 vCPUs (Intel Xeon)."]}}